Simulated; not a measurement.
{"film": "Mo3Si", "face": "Mo₃Si(110)", "precursor": "Mo(CO)6", "co_reactants": ["SiH4"], "about": "A calculated cycle of thermal atomic layer deposition (ALD), in growth on one face of the film itself, so it says nothing of nucleation on another material. Its values are calculated, and use a measurement only where they say so. The precursor and the process may never have been tried, and volatility wasn't calculated. * marks an adsorbed species, (g) a gas and (s) a solid. Formulas show which atoms are joined, and no multiple bonds.", "caveat": "In rev-vdW-DF2's tests of this slab with Cl, CO and an adatom, a finer k-mesh than the energies' moved an energy of adsorption by up to 0.008 eV (0.5%), a wider cell (where the site was the same) by 0.005 eV (0.3%), and more held layers by 0.05 eV (3.1%), where the percentages are of those energies' mean size.", "series": ["Thermal ALD on Mo₃Si(110) with SiH4, in which the metal's precursor changes", "Thermal ALD on Mo₃Si(110) from Mo(CO)6, in which the co-reactant changes", "Thermal ALD from Mo(CO)6 and SiH4, in which the film or its face changes"], "conditions": "Mo(CO)6 at 10 Pa for 2 s, then SiH4 at 100 Pa for 10 s, each followed by 5 s in vacuum.", "method": {"slab": "The slab was cut from the crystal at rev-vdW-DF2's lattice (a = 4.891 Å), and is 6.7 Å thick, with its lowest 44% of atoms held and Si outermost. In rev-vdW-DF2 it had the lowest surface energy of 15 endings of 5 low-index faces that aren't polar, each in its smallest cell, at chemical potentials midway between those of the film's equilibria with its two neighbouring solids.", "dft": "Plane-wave PAW DFT in our DFT code. Each adsorbed fragment and each step was calculated alone on a slab about 11 to 14 Å wide. Learned potentials proposed poses and paths, and rev-vdW-DF2 gave the structures and the adsorbates' harmonic vibrations. r²SCAN+rVV10, optB88-vdW and RPBE are single points on those. optB88-vdW is close kin to rev-vdW-DF2, so their agreement shows little. RPBE has no dispersion, and can leave a molecule unbound on those structures, which acts as a false barrier to its landing, so its kinetics means little for bulky precursors.", "network": "The steps were listed by rule: the loss of each ligand, the scissions of small fragments, chosen transfers of H and of ligands, and the ways to volatile products. A step outside that list may be faster. A metal complex or silane that any of our cycles doses is taken only in the pose in which it lands, even where a step makes it on the face. Some have a form that is lower by 0.2 to about 2 eV, so such a step can be far too slow. No step here joins C* to C2*, which can matter. ", "rates": "Harmonic transition-state theory, on the adsorbates' own modes less a saddle's lowest, with those under 50 cm⁻¹ raised to that, and ideal gases with their full entropy. There's no tunnelling, and equivalent paths count once. Diffusion and a molecule's landing in its adsorbed state are assumed to have no barrier. An atom joins or leaves a solid, with no barrier, as a bare adatom. On a flat face a lone one usually lies well above the solid, so the last ligand may leave more easily at a real step or island. A metal atom can also do so with one of the face's O, as at a kink, and in a further run with one halogen. Either can give etching, which may or may not be real. Where DFT's layers of a compound film's own elements, or of Al or Zn, gather into islands, atoms also pass straight between those and the solids, which can speed etching as well as growth, though a step's values are a lone adatom's. Other atoms first have to leave theirs.", "simulation": "Our own mean-field rate equations, with 15 sites a nm² and nothing fitted to measurements, ran from the clean face for up to 100 cycles. Residues can go on building up for thousands, so even a growth that isn't marked as still changing may later fall, or stop. By-products never return, one with a metal, Si or B but no C or H leaves no faster than its vapour pressure in that functional allows (where it isn't also a reactant, and the calculated solids and 100 Pa of O2 can make it up; RPBE's is often many powers of ten above the others', and can give false etching), and the face keeps its structure. In a cycle, residues stay on top and block the face, and a solid that their chemical potentials favour is only noted. The precursor was also run by itself, on the steps that all its cycles on this face share, and once more with its metal's carbides, nitrides, oxides and phosphides free to grow and one atomic layer of the film within reach. Any carbon of its own can also become graphite, with no barrier, in a third such run, and in no other. In those three its own O, and its N except on a nitride, are crowded as its other fragments are. No other solid has a surface of its own, so the model can miss the growth of an oxide that ends a real window. The cycles ended sooner only where they repeated exactly, or were very slow to integrate. Any others are marked as still changing if their deposit varied by over 5% plus 0.005 atoms a nm² in the last 30, unless they swing. A swing's mean can depend on the time steps. The metal and each calculated compound of the film's two elements can grow, with no barrier to nucleation or to mixing, though a bare metal atom reaches a compound only through its pure solid, and one atomic layer of the earlier film can react in each cycle, or in the whole of a reactant's run by itself. Many windows rest on that depth. Si or B that nothing takes up stays adsorbed, so its dose limits itself by assumption. Bare foreign adatoms that are under 1e-20 a site name no solid, unless the face also holds islands of them, or bare carbon chains.", "crowding": "A fragment's binding weakens as in DFT's layers of it, or of one with the same two or more atoms other than H, and steeply beyond the densest, which a small cell can make too sharp for a large ligand. Any other, and NH3, is raised by the layer's spreading pressure times its van der Waals footprint, and if it's volatile by at most its binding. Any attraction in DFT's layers is left out, unless single atoms gather into islands. A gas with a calculated vapour pressure counts as volatile above 1e-4 Pa, a sharp switch that can itself start or stop the growth. Only this cycle's own layers lend their curves, so another cycle on this face may crowd the same fragment differently. A molecule that may lie on top of the layer takes almost no room, so one that evaporates slowly can pile up past a layer. A metal complex's saddle is raised as its reactants are, and any other by the mean of its two sides. There are no hydrogen bonds between unlike species, so NH3 and H2O are hindered too much. In 5678 of our rev-vdW-DF2 calculations of a fragment or a saddle in a layer of another, made after this rule was chosen, the mean rise was 0.52 eV, and 0.80 eV by this rule, whose mean error was 0.50 eV (77% of the rises' mean size). 40% of those layers were of O, CO, Cl or F, and 75% on pure metals. A full layer can jam, since a step's products need their whole size in it, which can give a false lack of growth. Growth can be very sensitive to those sizes: making one residue 7% smaller cut one cycle's a hundredfold, and giving fragments that differ only in H their own sizes, in place of one, moved some onsets by over 200 K, in several functionals alike. The model also assumes that H crowds only H, that bare metal atoms crowd only each other, that a co-reactant's own O, N, halogen, Si, B, Al or Zn species crowd only each other (but for O beside a halide or oxide precursor), and that all the rest crowd each other. In DFT's layers those groups do crowd each other. The assumption stands in for a real layer's defects and for reactions on top of it, so the groups' amounts can add up to more than a real face holds. One further run has a single group."}, "checks_against_measurements": ["This model missed our pass mark against published processes (70% of each outcome right, and temperatures within 50 K, better than guessing their median and 75% in order). So did an earlier version, whose cases guided its changes. It ran at its own doses, on flat faces, and is fitted to no case, but wasn't built blind to any. Growth counted, self-limited or not, at any temperature that the paper tried, unless one foreign solid stayed favoured. The figures are rev-vdW-DF2's. Its new cases are too few for a pass. Of 6 processes that grew the metal, it grew it in 3, but all of those are just old cases with one more dose. In 6 that grew an oxide or a nitride, it grew no metal, but nothing else either. For 7 precursors, its temperatures of decomposition were a mean 219 K from the published ones (42% of the absolute temperature; +162 K with its sign), or 120 K (23%; +40 K) if their carbon can become graphite, against 85 K for guessing their median. Many of the published ones are only upper bounds, and one is disputed. On the old cases, which are no test of the changes, it grew the metal in 19 of the 24 that did (RPBE in 4, and rev-vdW-DF2 in 2 if every adsorbate crowds every other), and wrongly in 3 of the 11 that didn't. It was off by 78 K (16%; +58 K) in 18 lowest reported temperatures of growth, against 47 K for guessing, and by 267 K (50%; +255 K) in 8 of decomposition, or 126 K (24%; +37 K) with graphite, against 86 K. Temperatures outside 50 to 650 °C count as those ends, and without graphite 9 of the 15 precursors didn't decompose below 650 °C. Most of the processes that grew the metal burn the ligands of Ru, Rh or Ir, and none confirms the model's growth from a chloride, or of a silicide or an aluminide.", "Against the tabulated enthalpies of 26 whole reactions of 12 precursors (halides, carbonyls and RuO₄), for each molecule of precursor, the mean absolute error was 1.57 eV (47% of the mean size) in rev-vdW-DF2, 1.59 (47%) in r²SCAN+rVV10, 1.94 (57%) in optB88-vdW and 1.76 (52%) in RPBE. Every one was too far uphill in every method, so the methods' spread doesn't show this error. VASP repeated three of them in all but RPBE, and was a further 0.05 to 0.36 eV uphill (2% to 13% of the error). In rev-vdW-DF2, 93 differences between them of over 0.3 eV (5.1 on average) were 15% off, and 95% had the right sign. So rev-vdW-DF2 missed our pass mark (0.5 eV and 15%). For 3 that burn two precursors' ligands, the mean absolute error was 5.53 eV (8.9% of the mean size) in rev-vdW-DF2, 4.46 (7.1%) in r²SCAN+rVV10, 5.67 (9.1%) in optB88-vdW and 4.88 (7.8%) in RPBE. So rev-vdW-DF2 missed our pass mark (the same).", "Against 15 barriers of small molecules on Ru, Rh, Ir and NiAl, derived from measurements (three are those of functionals that match molecular beams, one of them RPBE), the mean absolute error was 0.41 eV (46% of the mean size) in rev-vdW-DF2, 0.50 (55%) in r²SCAN+rVV10, 0.35 (39%) in optB88-vdW and 0.16 (18%) in RPBE. On average rev-vdW-DF2 put the 7 from the gas 0.56 eV (77%) too low, the 5 splittings on the surface 0.29 eV (31%) too low and the 3 recombinations 0.28 eV (22%) too high. In rev-vdW-DF2, 29 differences between them of over 0.2 eV (0.87 on average) were 58% off, and 86% had the right sign. So rev-vdW-DF2 missed our pass mark (0.2 eV and 25%, with differences under 50% off and 85% right in sign). RPBE met it. Trends between faces are barely tested. No measured case had a halogen, a precursor or a large ligand, or was on Mo or a silicide.", "Against 9 binding energies of H, O and small molecules on Ru, Rh and Ir, derived from measurements, the mean absolute error was 0.33 eV (29% of the mean size) in rev-vdW-DF2, 0.49 (43%) in r²SCAN+rVV10, 0.33 (29%) in optB88-vdW and 0.29 (25%) in RPBE. In rev-vdW-DF2, all of them were too strong. RPBE's error is mostly that of NH₃ and two alkanes, which it binds too weakly or not at all. In rev-vdW-DF2, 7 differences between them of over 0.2 eV (0.61 on average) were 25% off, and 100% had the right sign. So rev-vdW-DF2 missed our pass mark (0.2 eV and 25%, with differences under 50% off and 85% right in sign). Trends between faces are barely tested. No measured case had a halogen, a precursor or a large ligand, or was on Mo or a compound."], "this_network": {"fragments": 43, "steps": {"with a saddle": 60, "with no saddle on their lowest proposed path": 2}, "layers": 14}, "how_steps_are_given": "Each functional's list is the reaction energy and the barrier (electronic, in eV), and log10 of the rate constant per second at 200, 300 and 400 °C. All are for the bare face, and count from reactants that lie apart, so crowding changes them. A rate is the constant times each reactant's coverage, and a landing's is for one site at its dose's pressure. The bonds and the prefactor are rev-vdW-DF2's, and the prefactor goes with the electronic barrier at 300 °C. The lists of fastest steps rank only scissions, chosen transfers and desorption, and not additions or most other reverse steps, which may be faster.", "cycle": {"simulation": "rev-vdW-DF2's at 400 °C", "outcome": "no growth of Mo3Si", "route": "A closed route for one unit of film, which doesn't run at any useful rate. It's pieced together from the commonest steps in any of that simulation's cycles, with a preference for taking up a co-reactant and for ordinary by-products.", "net": {"reaction": "3 Mo(CO)6(g) + SiH4(g) → Mo3Si(s) + 18 CO(g) + 2 H2(g)", "electronic energy, and free energy at 200, 300 and 400 °C with each gas at 1 bar, in eV": {"rev-vdW-DF2": [13.79, 2.02, -0.21, -2.42], "r²SCAN+rVV10": [14.23, 2.46, 0.23, -1.98], "optB88-vdW": [14.0, 2.23, -0.01, -2.21], "RPBE": [12.4, 0.63, -1.61, -3.82]}, "agreement": "The functionals disagree on the sign at 300 °C, where they differ by up to 1.84 eV, or 357% of its mean size.", "by_other_methods": {"about": "Enthalpy at 298 K, partly from measurement. The gases and the solid's free atoms are in each method, in Gaussians, with rev-vdW-DF2's vibrations. The atoms condense by their elements' measured enthalpies of sublimation (CRC Handbook, 2000), and a compound forms from its elements in rev-vdW-DF2. It has no spin–orbit coupling, whose lowering of a heavy atom would put deposition further downhill. No rate or simulation uses it. Against the tabulated enthalpies of 12 reductions of gaseous halides and oxides by H₂, the mean absolute error was 0.46 eV (20% of the mean size) in ωB97M-V, 0.55 (23%) in ωB97M(2) and 0.35 (15%) in CCSD(T). So ωB97M-V missed our pass mark (0.5 eV and 15%). On the 26 reactions by which the slabs' methods were checked, the mean absolute error was 0.72 eV (21% of the mean size) in ωB97M-V, 0.85 (25%) in ωB97M(2) and 0.32 (9.4%) in CCSD(T). On the 3 that burn ligands, the mean absolute error was 1.68 eV (2.7% of the mean size) in ωB97M-V, 1.68 (2.7%) in ωB97M(2) and 0.32 (2.1%) in CCSD(T) (on the 1 that gave a value). No scored case had Rh or Ir.", "enthalpy_at_25_°C_eV": {"CCSD(T)": 6.19, "ωB97M-V": 5.07, "ωB97M(2)": 7.71}}}, "doses": [{"dose": "Mo(CO)6", "sum": "3 Mo(CO)6(g) + Si* → Mo3Si(s) + 18 CO(g)", "steps": [{"step": "Mo(CO)6(g) → Mo(CO)6*", "times": "3", "rev-vdW-DF2": [-0.39, 0.0, 3.7, 3.2, 2.9], "r²SCAN+rVV10": [-0.51, 0.0, 3.7, 3.7, 3.6], "optB88-vdW": [-0.53, 0.0, 3.7, 3.7, 3.6], "RPBE": [0.34, 0.34, -4.1, -3.2, -2.6]}, {"step": "Mo(CO)6* → Mo(CO)5* + CO*", "times": "3", "rev-vdW-DF2": [-2.21, 4.9, 6.1, 7.0], "r²SCAN+rVV10": [-2.17, 0.8, 3.9, 5.3, 6.3], "optB88-vdW": [-1.93, 4.1, 5.4, 6.4], "RPBE": [-1.06, 1.68, -5.4, -2.4, -0.3], "bonds_at_the_saddle": "Mo–C 2.46 Å", "log10_prefactor": 12.4}, {"step": "Mo(CO)5* → Mo(CO)4* + CO*", "times": "3", "rev-vdW-DF2": [-0.89, 0.28, 9.7, 10.3, 10.7], "r²SCAN+rVV10": [-0.93, 0.26, 10.0, 10.5, 10.9], "optB88-vdW": [-0.97, 0.21, 10.5, 10.9, 11.2], "RPBE": [-1.26, 0.05, 12.2, 12.3, 12.4], "bonds_at_the_saddle": "Mo–C 2.94 Å", "log10_prefactor": 12.8}, {"step": "Mo(CO)4* → Mo(CO)3* + CO*", "times": "3", "note": "Its lowest proposed path had no saddle. Any further barrier is the height of a pose on that path over the lowest one.", "rev-vdW-DF2": [-0.82, 8.8, 9.4, 9.8], "r²SCAN+rVV10": [-0.82, 0.36, 8.5, 9.1, 9.6], "optB88-vdW": [-0.74, 0.4, 8.1, 8.8, 9.3], "RPBE": [-0.69, 0.54, 6.5, 7.5, 8.2], "log10_prefactor": 12.3}, {"step": "Mo(CO)3* → Mo(CO)2* + CO*", "times": "3", "rev-vdW-DF2": [0.25, 0.51, 7.1, 8.0, 8.7], "r²SCAN+rVV10": [0.32, 0.54, 6.8, 7.8, 8.5], "optB88-vdW": [0.25, 0.53, 6.9, 7.8, 8.5], "RPBE": [0.24, 0.67, 5.4, 6.6, 7.4], "bonds_at_the_saddle": "Mo–O 2.77 Å", "log10_prefactor": 12.5}, {"step": "Mo(CO)2* → Mo(CO)* + CO*", "times": "3", "note": "Its lowest proposed path had no saddle. Any further barrier is the height of a pose on that path over the lowest one.", "rev-vdW-DF2": [0.11, 8.0, 8.8, 9.3], "r²SCAN+rVV10": [0.18, 0.45, 7.7, 8.5, 9.1], "optB88-vdW": [0.11, 0.44, 7.8, 8.5, 9.1], "RPBE": [0.12, 0.58, 6.2, 7.3, 8.0], "log10_prefactor": 12.4}, {"step": "Mo(CO)* → Mo* + CO*", "times": "3", "rev-vdW-DF2": [0.11, 0.35, 8.3, 8.9, 9.4], "r²SCAN+rVV10": [0.14, 0.35, 8.3, 8.9, 9.4], "optB88-vdW": [0.13, 0.4, 7.9, 8.6, 9.1], "RPBE": [0.18, 0.57, 6.0, 7.0, 7.7], "bonds_at_the_saddle": "Mo–O 2.65 Å", "log10_prefactor": 12.0}, {"step": "CO* → CO(g)", "times": "18", "rev-vdW-DF2": [1.69, 1.69, -1.4, 1.5, 3.6], "r²SCAN+rVV10": [1.72, 1.72, -1.8, 1.2, 3.3], "optB88-vdW": [1.66, 1.66, -1.1, 1.8, 3.8], "RPBE": [1.3, 1.3, 2.7, 4.9, 6.5], "log10_prefactor": 16.3}, {"step": "Mo* → Mo(s)", "times": "3", "reaction_energy_eV": {"rev-vdW-DF2": -1.19, "r²SCAN+rVV10": -1.27, "optB88-vdW": -1.19, "RPBE": -1.09}}, {"step": "3 Mo(s) + Si* → Mo3Si(s)", "reaction_energy_eV": {"rev-vdW-DF2": -0.87, "r²SCAN+rVV10": -1.03, "optB88-vdW": -0.8, "RPBE": -0.95}}]}, {"dose": "SiH4", "sum": "SiH4(g) → 2 H2(g) + Si*", "steps": [{"step": "SiH4(g) → SiH4*", "rev-vdW-DF2": [-1.39, 0.0, 5.2, 5.1, 5.1], "r²SCAN+rVV10": [-1.52, 0.0, 5.2, 5.1, 5.1], "optB88-vdW": [-1.25, 0.0, 5.2, 5.1, 5.1], "RPBE": [-0.84, 0.0, 5.2, 5.1, 5.1]}, {"step": "SiH4* → SiH3* + H*", "rev-vdW-DF2": [0.13, 0.2, 11.7, 12.0, 12.2], "r²SCAN+rVV10": [0.06, 0.23, 11.3, 11.7, 12.0], "optB88-vdW": [0.25, 0.25, 10.9, 11.4, 11.7], "RPBE": [0.23, 0.23, 11.1, 11.5, 11.9], "bonds_at_the_saddle": "Si–H 2.41 Å", "log10_prefactor": 13.8}, {"step": "SiH3* → SiH2* + H*", "rev-vdW-DF2": [0.09, 0.1, 11.9, 12.1, 12.3], "r²SCAN+rVV10": [0.13, 0.13, 11.4, 11.7, 12.0], "optB88-vdW": [0.1, 0.1, 11.8, 12.0, 12.2], "RPBE": [0.14, 0.14, 11.3, 11.6, 11.9], "bonds_at_the_saddle": "Si–H 2.32 Å", "log10_prefactor": 13.0}, {"step": "SiH2* → SiH* + H*", "rev-vdW-DF2": [0.23, 0.23, 10.7, 11.2, 11.5], "r²SCAN+rVV10": [0.19, 0.19, 11.1, 11.5, 11.8], "optB88-vdW": [0.29, 0.29, 10.1, 10.6, 11.1], "RPBE": [0.28, 0.28, 10.1, 10.7, 11.1], "bonds_at_the_saddle": "Si–H 2.43 Å", "log10_prefactor": 13.2}, {"step": "SiH* → Si* + H*", "rev-vdW-DF2": [0.02, 0.29, 10.3, 10.8, 11.1], "r²SCAN+rVV10": [0.04, 0.39, 9.2, 9.9, 10.3], "optB88-vdW": [0.14, 0.35, 9.6, 10.2, 10.6], "RPBE": [0.16, 0.37, 9.5, 10.1, 10.5], "bonds_at_the_saddle": "Si–H 1.86 Å", "log10_prefactor": 13.3}, {"step": "2 H* → H2*", "times": "2", "rev-vdW-DF2": [-0.2, 0.04, 13.0, 13.1, 13.1], "r²SCAN+rVV10": [-0.16, 0.1, 13.0, 13.1, 13.1], "optB88-vdW": [-0.27, 0.0, 13.0, 13.1, 13.1], "RPBE": [-0.3, 0.0, 13.0, 13.1, 13.1], "bonds_at_the_saddle": "H–H 1.39 Å", "log10_prefactor": 13.4}, {"step": "H2* → H2(g)", "times": "2", "rev-vdW-DF2": [0.38, 0.38, 11.6, 12.2, 12.5], "r²SCAN+rVV10": [0.45, 0.45, 10.9, 11.5, 12.0], "optB88-vdW": [0.32, 0.32, 12.2, 12.6, 12.9], "RPBE": [0.16, 0.16, 13.0, 13.1, 13.1], "log10_prefactor": 15.5}]}]}, "competing_reactions": {"fastest_steps_of_each_reactant_and_ligand": {"Mo(CO)6*": [{"step": "Mo(CO)6* → Mo(CO)6(g)", "rev-vdW-DF2": [0.39, 0.39, 13.0, 13.1, 13.1], "r²SCAN+rVV10": [0.51, 0.51, 11.7, 12.5, 13.0], "optB88-vdW": [0.53, 0.53, 11.5, 12.3, 12.8], "RPBE": [-0.34, 0.0, 13.0, 13.1, 13.1], "log10_prefactor": 16.5}, {"step": "Mo(CO)6* → Mo(CO)5* + CO*", "values": "as above"}], "SiH4*": [{"step": "SiH4* → SiH3* + H*", "values": "as above"}, {"step": "SiH4* → SiH4(g)", "rev-vdW-DF2": [1.39, 1.39, 2.0, 4.5, 6.2], "r²SCAN+rVV10": [1.52, 1.52, 0.7, 3.4, 5.3], "optB88-vdW": [1.25, 1.25, 3.5, 5.7, 7.3], "RPBE": [0.84, 0.84, 8.0, 9.4, 10.4], "log10_prefactor": 16.8}], "CO*": [{"step": "CO* → CO(g)", "values": "as above"}, {"step": "CO* → C* + O*", "rev-vdW-DF2": [0.68, 2.01, -8.8, -5.2, -2.6], "r²SCAN+rVV10": [0.72, 2.09, -9.7, -5.9, -3.3], "optB88-vdW": [0.7, 2.04, -9.1, -5.4, -2.8], "RPBE": [1.06, 2.32, -12.1, -7.9, -5.0], "bonds_at_the_saddle": "C–O 1.88 Å", "log10_prefactor": 12.5}]}, "the_precursor_alone": {"about": "One dose and purge of the precursor on the clean face at 400 °C, in rev-vdW-DF2's simulation.", "gases_given_off_less_taken_up_per_nm2": {"CO(g)": 0.092, "Mo(CO)6(g)": -0.015}, "left_on_each_nm2": {}, "one_of_its_routes": "Mo(CO)6(g) → Mo(s) + 6 CO(g)", "steps": [{"step": "Mo(CO)6(g) → Mo(CO)6*", "values": "as above"}, {"step": "Mo(CO)6* → Mo(CO)5* + CO*", "values": "as above"}, {"step": "Mo(CO)5* → Mo(CO)4* + CO*", "values": "as above"}, {"step": "Mo(CO)4* → Mo(CO)3* + CO*", "values": "as above"}, {"step": "Mo(CO)3* → Mo(CO)2* + CO*", "values": "as above"}, {"step": "Mo(CO)2* → Mo(CO)* + CO*", "values": "as above"}, {"step": "Mo(CO)* → Mo* + CO*", "values": "as above"}, {"step": "CO* → CO(g)", "times": "6", "values": "as above"}, {"step": "Mo* → Mo(s)", "values": "as above"}]}, "by_thermodynamics": {"about": "Each reactant's most favourable overall reaction by itself or with the film, whatever its rate, among the calculated solids and this network's gases, by rev-vdW-DF2's free energy at 300 °C.", "Mo(CO)6": {"reaction": "9/2 Mo3Si(s) + Mo(CO)6(g) → 1/2 Mo5Si3(s) + 6 Mo2C(s) + 3 SiO2(s)", "electronic energy, and free energy at 200, 300 and 400 °C with each gas at 1 bar, in eV": {"rev-vdW-DF2": [-16.12, -14.36, -13.98, -13.6], "r²SCAN+rVV10": [-16.93, -15.17, -14.79, -14.42], "optB88-vdW": [-16.72, -14.96, -14.59, -14.21], "RPBE": [-11.7, -9.94, -9.56, -9.18]}, "agreement": "The functionals agree on the sign at 300 °C, where they differ by up to 5.23 eV, or 40% of its mean size."}, "SiH4": {"reaction": "5/4 Mo3Si(s) + SiH4(g) → 3/4 Mo5Si3(s) + 2 H2(g)", "electronic energy, and free energy at 200, 300 and 400 °C with each gas at 1 bar, in eV": {"rev-vdW-DF2": [-0.94, -1.47, -1.57, -1.67], "r²SCAN+rVV10": [-0.94, -1.47, -1.57, -1.67], "optB88-vdW": [-0.76, -1.29, -1.38, -1.49], "RPBE": [-0.76, -1.28, -1.38, -1.49]}, "agreement": "The functionals agree on the sign at 300 °C, where they differ by up to 0.19 eV, or 13% of its mean size."}}, "decomposition_in_the_gas": {"method": "Single points in Gaussian bases in our DFT code, on PBE0-D3(BJ) structures, for the single steps that a search with the learned potential OrbMol-v2 found likeliest. Saddles have transition-state theory's rates, and bonds that break without one a ceiling, from rejoining at every collision. The rates are for 10 Pa of the vapour in 100 Pa of N2, and are forward ones alone, so less is lost where the products rejoin. Surfaces, chains and routes of several steps aren't counted, and can be far faster. Against 5 measured rates of silanes' and aluminium alkyls' eliminations at high pressure, the rates were off by a mean factor of 18.1 in ωB97M-V, 19.8 in PBE0-D3(BJ) and 86.0 in r²SCAN-D4. As free-energy barriers, in ωB97M-V, 8 differences between them of over 0.2 eV (0.68 on average) were 29% off, and 100% had the right sign. So ωB97M-V missed our pass mark (tenfold, with differences under 50% off and 85% right in sign). No transition metal's rate was checked, nor the slowing at low pressure. These rates aren't in the simulation.", "Mo(CO)6": {"fastest_at_400_°C": "Mo(CO)6 → Mo(CO)5 + CO", "log10 of a ceiling on the calculated channels' forward rate per second at 200, 300 and 400 °C": {"ωB97M-V": [1.6, 4.4, 5.6], "PBE0-D3(BJ)": [0.0, 3.2, 5.1], "r²SCAN-D4": [0.0, 3.2, 5.1], "ωB97M(2)": [0.3, 3.5, 5.2], "CCSD(T)": [1.2, 4.1, 5.5]}}, "SiH4": {"fastest_at_400_°C": "SiH4 → SiH2 + H2", "doubts": ["This molecule is one of the check's. At 837 °C and high pressure, ωB97M-V's rate for single molecules is 7.4 times too slow."], "log10 of the calculated channels' forward rate per second at 200, 300 and 400 °C": {"ωB97M-V": [-13.9, -9.4, -6.3], "PBE0-D3(BJ)": [-14.8, -10.2, -6.9], "r²SCAN-D4": [-15.2, -10.5, -7.2], "ωB97M(2)": [-14.9, -10.2, -7.0], "CCSD(T)": [-14.4, -9.8, -6.7]}}}}, "simulated_growth": {"about": "Simulated every 25 °C. Growth is the metal's atoms a nm² in the last cycle, and counts from 0.15. It's unlimited, as in chemical vapour deposition, if it's over 30 or if a dose of the precursor by itself still deposits over a quarter as much after 200 to 1,900 s of it, on the shared steps, which lack any traps or routes that this cycle's add. That deposit may then still be changing, by tenfold or more. What one reactant deposits otherwise is named at about that share, and etching is a net loss of the metal. Such rates assume an endless supply of gas. Self-limited growth needn't be saturated, since the cycle may clear the residues that stop a reactant by itself. A window is where growth is self-limited, the metal's share of the deposit is within 9 at.% of the film's, the precursor doesn't go on depositing with its residues, and no foreign solid is named. One is named only if it's favoured at the end of every dose (in unlimited growth, of the precursor's), among the elements and the incomplete set of compounds, nearly all binary, that were calculated. The face also has to hold over one atom a nm² of each of its foreign elements, even if only in whole ligands, so a solid may be favoured within a window too. Of several, the one that gains most for each of its atoms is named, though another may be more stable. All four functionals put every checked deposition from a halide, a carbonyl or RuO4 too far uphill, by about half of its enthalpy's mean size, so a lack of growth, or etching, may be false even where they agree.", "doubt": "Any metal from the precursor by itself grows at this compound face's rates, though it would soon cover the face, so such growth may be false. The precursor's carbon has no sink in the model's main runs, so any that stays shuts the face, and limits the growth by assumption. A lack of deposition by the precursor alone, or a window's upper end, is therefore no sign that it's stable. In the other limit, if its carbon can also become graphite with no barrier, which may be too easy, the precursor alone still stops up to 650 °C in rev-vdW-DF2. Other residues, or fragments that don't reach bare C, can still shut the face, so that is no sign of stability either.", "rev-vdW-DF2": {"outcomes": {"50 to 650 °C": "no growth of Mo3Si"}, "°C": [100, 150, 200, 250, 300, 350, 400], "Mo in a cycle": [0, 0, 0, 0, 0.005, 0.0092, 0.015], "Si in a cycle": [0, 0, 0, 0.0051, 0.01, 0.018, 0.031], "Mo from the precursor alone, with no sink for its carbon": [0, 0, 0, 0, 0.005, 0.0091, 0.015], "Mo from the precursor alone, if its residues can form solids, and its carbon graphite, with no barrier": [0, 0, 0, 0, 0.005, 0.0091, 0.015], "C left in broken ligands by its first dose": [0, 0, 0, 0, 0, 0, 0], "at_400_°C_where_the_cycles_give_no_growth": {"left_on_each_nm2": {"Si*": 18}, "most_limiting_step": "Mo(CO)6* → Mo(CO)5* + CO*, in the dose and purge of Mo(CO)6. Its barrier on the bare face is 0.71 eV. Made ten times faster both ways, it raises the growth a few cycles later from 0.015 to 0.15, the most of 15 tried that pile up no residue. Over the last 20 of 200 more cycles the mean growth is 0.15 with that haste, and 0.015 without."}}, "r²SCAN+rVV10": {"outcomes": {"50 to 650 °C": "no growth of Mo3Si"}, "°C": [100, 150, 200, 250, 300, 350, 400], "Mo in a cycle": [0, 0, 0, 0, 0.0092, 0.016, 0.025], "Si in a cycle": [0, 0, 0, 0.0098, 0.018, 0.032, 0.051], "Mo from the precursor alone, with no sink for its carbon": [0, 0, 0, 0, 0.0091, 0.016, 0.025], "Mo from the precursor alone, if its residues can form solids, and its carbon graphite, with no barrier": [0, 0, 0, 0, 0.0091, 0.016, 0.025], "C left in broken ligands by its first dose": [0, 0, 0, 0, 0, 0, 0], "at_400_°C_where_the_cycles_give_no_growth": {"left_on_each_nm2": {"Si*": 18}, "most_limiting_step": "Mo(CO)6* → Mo(CO)5* + CO*, in the dose and purge of Mo(CO)6. Its barrier on the bare face is 0.80 eV. Made ten times faster both ways, it raises the growth a few cycles later from 0.025 to 0.25, the most of 15 tried that pile up no residue. Over the last 20 of 200 more cycles the mean growth is 0.25 with that haste, and 0.025 without."}}, "optB88-vdW": {"outcomes": {"50 to 575 °C": "no growth of Mo3Si", "600 to 650 °C": "unlimited growth, off the film's composition"}, "°C": [100, 150, 200, 250, 300, 350, 400], "Mo in a cycle": [0, 0, 0.0052, 0.01, 0.018, 0.029, 0.044], "Si in a cycle": [0, 0, 0.01, 0.02, 0.035, 0.058, 0.089], "Mo from the precursor alone, with no sink for its carbon": [0, 0, 0.005, 0.01, 0.018, 0.029, 0.044], "Mo from the precursor alone, if its residues can form solids, and its carbon graphite, with no barrier": [0, 0, 0.005, 0.01, 0.018, 0.029, 0.044], "C left in broken ligands by its first dose": [0, 0, 0, 0, 0, 0, 0], "at_400_°C_where_the_cycles_give_no_growth": {"left_on_each_nm2": {"Si*": 18}, "most_limiting_step": "Mo(CO)6* → Mo(CO)5* + CO*, in the dose and purge of Mo(CO)6. Its barrier on the bare face is 0.79 eV. Made ten times faster both ways, it raises the growth a few cycles later from 0.044 to 0.44, the most of 15 tried that pile up no residue. Over the last 20 of 200 more cycles the mean growth is 0.44 with that haste, and 0.044 without."}}, "RPBE": {"outcomes": {"50 to 650 °C": "no growth of Mo3Si"}, "°C": [100, 150, 200, 250, 300, 350, 400], "Mo in a cycle": [0, 0, 0, 0, 0, 0, 0], "Si in a cycle": [0, 0, 0, 0, 0, 0, 0], "Mo from the precursor alone, with no sink for its carbon": [0, 0, 0, 0, 0, 0, 0], "Mo from the precursor alone, if its residues can form solids, and its carbon graphite, with no barrier": [0, 0, 0, 0, 0, 0, 0], "C left in broken ligands by its first dose": [0, 0, 0, 0, 0, 0, 0], "at_400_°C_where_the_cycles_give_no_growth": {"left_on_each_nm2": {"Si*": 16}}}, "rev-vdW-DF2, if every adsorbate crowds every other": {"50 to 650 °C": "no growth of Mo3Si"}}, "one_simulated_cycle": {"about": "Cycle 42 of rev-vdW-DF2's simulation at 400 °C, on each nm². Only the largest amounts are given.", "doses": [{"dose": "Mo(CO)6", "gases_given_off_less_taken_up": {"CO(g)": 0.092, "Mo(CO)6(g)": -0.015}, "left_after_its_purge": {"Si*": 18}, "change_in_solids": {}}, {"dose": "SiH4", "gases_given_off_less_taken_up": {"H2(g)": 0.061, "SiH4(g)": -0.031}, "left_after_its_purge": {"Si*": 18}, "change_in_solids": {}}]}, "simulated_window_up_to_400_°C": {"rev-vdW-DF2": "none", "r²SCAN+rVV10": "none", "optB88-vdW": "none", "RPBE": "none", "agreement": "No functional has one.", "rev-vdW-DF2, if every adsorbate crowds every other": "none"}}